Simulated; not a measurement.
{"formula": "Pt2Te3", "space_group": "R-3m", "property": "lattice thermal conductivity", "of": {"temperature_K": 600}, "method": {"name": "the phonons' Boltzmann equation with three-phonon, four-phonon and isotope scattering but none by electrons, and wave-like tunnelling between branches, on forces from r²SCAN+rVV10", "program": "The DFT code, phono3py 4.13 and FourPhonon 1.3, with our own scripts for the force constants", "known_error": "In our test on six metals, against the lattice's part in published calculations that have the electrons' scattering, three came within 15% and three were about 2 to 4 times too high, and four carbides and nitrides that we checked for their high values were 4 to 9 times too high."}, "notes": ["The conductivity is a mean over directions, for the perfect lattice as it is at 0 K, whether or not that survives to this temperature.", "The force constants were fitted to the forces in 96 randomly displaced supercells, without the long-range forces of Born charges, which need a gap.", "The strongest bonds set the cubic forces' share, which says little of a loosely held atom.", "The carriers' medians are weighted by the heat that each mode carries, and that of the free path needn't be the product of the other two. These medians follow whichever modes still carry the heat, so more scattering can raise them.", "Branches are counted from the lowest at each wavevector.", "The phonons' mesh has 1,089 wavevectors, and a listed mode's share of the heat is that of all its equivalent wavevectors together. The modes nearest Γ also stand for the longer waves that the mesh misses, so their shares, and those of the lowest frequencies, depend on the mesh.", "Tunnelling between branches is in the conductivity, and is left out of the shares of the heat and of the medians. Tunnelling isn't calculated again for any figure in grains, with one isotope or without four-phonon scattering.", "The grains' walls are taken to scatter every phonon.", "The heat capacity and the diffusivity too are the vibrations' alone.", "The supercells' electrons are smeared by 0.2 eV, which weakens any anomaly that comes from the Fermi surface.", "Wavevectors q are in the reciprocal axes of the conventional cell.", "The values leave out spin–orbit coupling."], "caution": "Some of these results are doubtful; see the notes after them.", "structure": {"cell": {"a": 4.012, "c": 51.653}, "sites": [["Pt", "6c", 0, 0, 0.0514], ["Pt", "6c", 0, 0, 0.1526], ["Te", "6c", 0, 0, 0.2551], ["Te", "6c", 0, 0, 0.3584], ["Te", "6c", 0, 0, 0.4625]], "relaxed_in": "r²SCAN+rVV10", "starting_structure": "a measured one from the Crystallography Open Database"}, "values": {"conductivity_W_per_m_K": 4.8, "conductivity_by_axis_W_per_m_K": null, "isotopically_pure_conductivity_W_per_m_K": 4.8, "conductivity_in_100_nm_grains_W_per_m_K": 3.7, "lattice_thermal_diffusivity_mm2_per_s": 2.8, "isochoric_heat_capacity_MJ_per_m3_K": 1.71, "heat_carriers": {"median_free_path_nm": 22, "median_speed_km_per_s": 1.6, "median_lifetime_ps": 11, "percent_of_heat_capacity_that_carries_half_the_heat": 5.9}, "frequency_below_which_heat_is_carried_cm-1": {"50%": 55, "90%": 91}, "percent_of_heat_by_frequency_cm-1": {"0 to 20": 10, "20 to 40": 21, "40 to 60": 28, "60 to 80": 23, "80 to 100": 12, "100 to 120": 3, "over 120": 3}, "percent_of_heat_by_branch": {"1": 13, "2": 15, "3": 11, "4": 8, "5": 11, "6": 12, "7 to 30": 30}, "modes_that_carry_the_most_heat": [{"branch": 6, "at": "q = (1/11, 0, 0)", "equivalent_wavevectors": 6, "frequency_cm-1": 35, "speed_km_per_s": 3.0, "lifetime_ps": 26, "percent_of_heat": 1.1}, {"branch": 2, "at": "q = (1/11, 0, 2/3)", "equivalent_wavevectors": 6, "frequency_cm-1": 17, "speed_km_per_s": 1.9, "lifetime_ps": 77, "percent_of_heat": 1.0}, {"branch": 2, "at": "q = (1/11, 0, 1/3)", "equivalent_wavevectors": 6, "frequency_cm-1": 17, "speed_km_per_s": 2.0, "lifetime_ps": 52, "percent_of_heat": 1.0}, {"branch": 6, "at": "q = (0, 1/11, 1/3)", "equivalent_wavevectors": 6, "frequency_cm-1": 34, "speed_km_per_s": 2.8, "lifetime_ps": 28, "percent_of_heat": 1.0}, {"branch": 2, "at": "q = (1/11, 0, 1)", "equivalent_wavevectors": 6, "frequency_cm-1": 17, "speed_km_per_s": 1.7, "lifetime_ps": 100, "percent_of_heat": 0.8}, {"branch": 2, "at": "q = (1/11, 0, 0)", "equivalent_wavevectors": 6, "frequency_cm-1": 18, "speed_km_per_s": 2.1, "lifetime_ps": 37, "percent_of_heat": 0.8}, {"branch": 1, "at": "q = (1/11, 0, 1/3)", "equivalent_wavevectors": 6, "frequency_cm-1": 14, "speed_km_per_s": 1.8, "lifetime_ps": 49, "percent_of_heat": 0.8}, {"branch": 1, "at": "q = (1/11, 0, 0)", "equivalent_wavevectors": 6, "frequency_cm-1": 15, "speed_km_per_s": 1.9, "lifetime_ps": 35, "percent_of_heat": 0.7}], "heat_capacity_weighted_anharmonic_linewidth_percent_of_frequency": 1.2, "cubic_forces_at_classical_thermal_displacements_percent_of_harmonic": 25, "four_phonon_percent_of_heat_carrying_phonons_scattering": 13, "tunnelling_percent_of_conductivity": 3}, "ground_state": {"method": "r²SCAN+rVV10", "program": "dft", "energy_above_hull_meV_per_atom": 0, "magnetic_order": "none"}, "notes_on_the_results": {"notes": ["Its phonons live so long that scattering by electrons, which is left out, may well dominate. So the conductivity may be several times too high, and fall too fast with temperature.", "The values by direction aren't settled, since the mesh of phonons is too coarse for them.", "In r²SCAN+rVV10 the crystal has no gap, or one of under 0.1 eV. Heat that electrons carry, which is most of a good metal's, is left out, and so is their scattering of phonons. In our test, InAs, InSb and black phosphorus, whose calculated gaps are under 0.1 eV, came within 13% of their measured conductivities. Cu, TiC and θ-TaN came within 15% of the lattice's part in published calculations that have that scattering, but W was 4 times as high. Al was about 2 to 3.5 times as high as published even without it. TiN, HfN, TaC and NbC, which were checked for their high values, were 4 to 9 times as high as published lattice parts.", "The conductivity would be 21% higher without four-phonon scattering, and 10% lower in the relaxation-time approximation.", "Our own correction for the longest sound waves, which phono3py's mesh samples poorly, gives 3% of the conductivity.", "A separate calculation of its harmonic spectrum, by frozen waves, found no imaginary mode at its own wavevectors."]}, "run_times": {"this_property": ["Drawing of randomly displaced supercells: 1 s on 4 vCPUs (AMD EPYC).", "r²SCAN+rVV10 single point, 100 runs: from 22 s (30 atoms, 32 k-points) to 71 s (50 atoms, 24 k-points) on 16 vCPUs (AMD EPYC), summing to 64 min.", "phono3py and FourPhonon, phonon Boltzmann transport with three-phonon scattering and randomly sampled four-phonon processes, after a fit of force constants to given forces (10 atoms, 1,089 three-phonon q-points): 5.1 min on 16 vCPUs (AMD EPYC).", "Together these used 18 vCPU-hours."]}}